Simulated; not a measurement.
{"formula": "NiTiO3", "space_group": "R-3", "property": "core-level binding energy in X-ray photoemission", "of": {"line": "Ti 2p3/2"}, "method": {"name": "r²SCAN+U (U = 2.4 eV on Ni and 1.4 eV on Ti) without the valence electrons' spin–orbit coupling, with a core electron taken out of one atom in a supercell of 80 atoms, and the valence electrons relaxed (ΔSCF)", "program": "dft", "known_error": "We have set no line with a U against a measurement. Without one, r²SCAN's own energies in crystals with a gap were usually too high, by up to 1.3 eV for a 1s line and 3.8 for others."}, "notes": ["The spins were started in the crystal's antiferromagnetic order.", "Counted from the valence band's top, an energy tells as much of that top as of the atom's charge, and a spectrum that is counted from the Fermi level would lie higher.", "The energies are the calculation's own, with no measured line to set their scale. In the supercell, the DFT code's search for a lower state of the electrons was off. Satellites, vibrations and surfaces are left out.", "The remaining notes are on the crystal's structure and ground state.", "In our tests on oxides of divalent Mn or Ni, the gap in r²SCAN with a U was mostly too narrow, by up to 1.8 eV.", "r²SCAN+U can choose the wrong magnetic order, or give one to a crystal that really has none."], "structure": {"cell": {"a": 5.042, "c": 13.798}, "sites": [["Ni", "6c", 0, 0, 0.1496], ["Ti", "6c", 0, 0, 0.356], ["O", "18f", 0.0157, 0.7015, 0.2533]], "relaxed_in": "r²SCAN+U (U = 2.4 eV on Ni and 1.4 eV on Ti)", "starting_structure": "a measured one from the Crystallography Open Database"}, "values": {"binding_energy_from_the_valence_band_top_eV": 458.14, "counted_from": "the valence band's top"}, "ground_state": {"method": "r²SCAN+U", "program": "dft", "energy_above_hull_meV_per_atom": 0, "magnetic_order": "antiferromagnetic"}, "notes_on_the_results": {"notes": ["The same calculation in plain r²SCAN gives 458.07 eV.", "The hole leaves the supercell charged. The DFT code adds 0.37 eV for its periodic images, with the electrons' permittivity of 5.4 to 6.3 that it gives in PBEsol+U."]}, "run_times": {"this_property": ["r²SCAN+U single point (20 atoms, 36 k-points, spin-polarised): 10 s on 4 vCPUs (AMD EPYC).", "PBEsol+U DFPT permittivity and Born charges with their ground state (20 atoms, 49 k-points, 128-point k-mesh for the field's response in a reduced basis, spin-polarised): 3.4 min on 16 vCPUs (AMD EPYC).", "pydefect, image-charge correction: 1 s on 4 vCPUs (AMD EPYC).", "r²SCAN+U ΔSCF core-level binding energy from a ground state and a core-hole run (80 atoms, 9 k-points, spin-polarised): 2.8 min on 16 vCPUs (AMD EPYC).", "r²SCAN single point (20 atoms, 36 k-points, spin-polarised): 10 s on 4 vCPUs (AMD EPYC).", "r²SCAN ΔSCF core-level binding energy from a ground state and a core-hole run (80 atoms, 9 k-points, spin-polarised): 1.9 min on 16 vCPUs (AMD EPYC).", "Together these used 2.2 vCPU-hours."]}}